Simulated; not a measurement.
{"formula": "AlAs", "space_group": "F-43m", "property": "an insulator's band gap by Slater's half-occupation idea, a semilocal stand-in for GW", "method": {"name": "the DFT-1/2 method, starting from the crystal as relaxed in r²SCAN", "program": "VASP 6.6.1; Quantum ESPRESSO 7.5 for the free atoms' tabulated potentials", "run_in": "PBEsol-1/2", "in_general": "Ferreira, Marques and Teles's method (2008) adds to PBEsol the change in an atom's potential on losing half an electron, cut off to give the widest gap. It is self-consistent, without spin–orbit coupling. Against Tran and Blaha's measured gaps (2017), ours average 0.3 eV too wide for 32 semiconductors (at worst 1.0), and too narrow for five wide-gap oxides (0.5), seven wide-gap halides (1.0), and copper(I) oxide and halides (0.9). Quantum ESPRESSO's atomic code gives that change in the potential, and VASP the levels. Our own scripts trim the change, add it to the PAW data, choose the shells and radii, and find the band edges.", "caveats": ["Its base functional and its rule for d shells were kept here partly because the alternatives overshot measured gaps further, and this crystal may have been among those compared."]}, "values": {"band_gap_in_PBEsol-1/2_in_eV": 2.95, "excess_of_the_least_direct_gap_over_the_band_gap_in_PBEsol-1/2_in_eV": 0.21}, "structure": {"cell": {"a": 5.678}, "sites": [["Al", "4a", 0, 0, 0], ["As", "4c", 0.25, 0.25, 0.25]], "relaxed_in": "r²SCAN", "starting_structure": "a measured one from the Crystallography Open Database"}, "notes_on_the_results": {"notes": ["Band gap in PBEsol-1/2, by VASP, on the structure that r²SCAN gave: 2.95 eV, indirect, from Γ to X. The least direct gap is 3.16 eV, at Γ.", "In plain PBEsol, the valence top's projection on the atoms' orbitals is 93% As p. Half an electron was taken from As 4p.", "The radius was scanned on a coarser k-mesh, where plain PBEsol gives a gap of 1.31 eV. With As 4p's potential cut off at 1.76, 2.06 and 2.41 Å, the gap is 2.75, 2.94 and 2.65 eV, so 2.02 Å was taken, at the peak of a curve through those.", "With the correction, the projection is 94% As p at the valence top, and 39% As d, 38% Al p and 24% As s at the conduction bottom.", "Band gap in r²SCAN itself, by our DFT code in the ground state: 1.81 eV, indirect, from Γ to X."]}, "run_times": {"this_calculation": ["VASP, PBEsol-1/2 ground state and band-edge search, with the coarser runs that choose the correction (2 atoms, 6×6×6 k-mesh): 18 s on 16 vCPUs (AMD EPYC)."]}}